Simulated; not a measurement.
{"formula": "C13H11N3O2", "space_group": "Cc", "property": "Bader charges", "method": {"name": "r²SCAN+rVV10, with Bader's analysis of the density", "program": "our DFT code", "known_error": "In our tests on over 100 crystals, our DFT code's and VASP's mean charges of an element differed by 0.01 e in the median, and by about 0.3 e at most, in perchlorates, where our DFT code's match a calculation with all the electrons."}, "notes": ["Sites are numbered by element in the order of the structure's list, and are given only where an element's atoms differ by 0.05 e or more.", "A Bader charge is not an oxidation state: in a salt it's usually smaller, and in an alloy it also counts how the atoms share the space.", "Our own script averages the atoms' charges, and gives any maximum of the density on a bond between two like atoms of a non-metal or metalloid to those atoms."], "caution": "The crystal's structure or ground state is in some doubt; see the notes after the results.", "values": {"mean_charges_e": {"C": 0.09, "H": 0.11, "O": -0.54, "N": -0.46}, "charges_of_unlike_sites_e": {"C1": 0.0, "C2": -0.04, "C3": 0.01, "C4": 0.65, "C5": -0.05, "C6": -0.01, "C7": -0.01, "C8": 0.47, "C9": -0.04, "C10": 0.3, "C11": -0.05, "C12": 0.0, "C13": -0.03, "H1": 0.05, "H2": 0.05, "H3": 0.1, "H4": 0.06, "H5": 0.12, "H6": 0.1, "H7": 0.07, "H8": 0.07, "H9": 0.48, "H10": 0.06, "H11": 0.1, "N1": 0.26, "N2": -0.86, "N3": -0.77}, "mean_basin_volumes_Å3": {"C": 10.7, "H": 5.9, "O": 15.8, "N": 11.3}}, "structure": {"cell": {"a": 6.039, "b": 23.123, "c": 7.869, "beta": 97.03}, "sites": [["C", "4a", 0, -0.0004, 0], ["C", "4a", 0.016, 0.2136, 0.9729], ["C", "4a", 0.0653, 0.1195, 0.5469], ["C", "4a", 0.1016, 0.3106, 0.8614], ["C", "4a", 0.0775, 0.1572, 1.0136], ["C", "4a", 0.171, 0.027, 0.4307], ["C", "4a", 0.1611, 0.2506, 0.8981], ["C", "4a", 0.2079, 0.0869, 0.4549], ["C", "4a", 0.2833, 0.1361, 0.978], ["C", "4a", 0.3601, 0.4669, 0.0918], ["C", "4a", 0.3684, 0.2293, 0.8644], ["C", "4a", 0.3926, 0.4074, 0.1138], ["C", "4a", 0.4278, 0.1723, 0.9038], ["H", "4a", -0.0358, 0.1295, 0.0735], ["H", "4a", 0.0874, 0.3443, 0.3763], ["H", "4a", 0.0953, 0.1652, 0.5666], ["H", "4a", 0.2107, 0.3367, 0.7907], ["H", "4a", 0.281, 0.0024, 0.3589], ["H", "4a", 0.2819, 0.383, 0.1847], ["H", "4a", 0.3323, 0.0918, 1.0076], ["H", "4a", 0.3561, 0.2697, 0.4992], ["H", "4a", 0.4815, 0.087, 0.3196], ["H", "4a", 0.4831, 0.2576, 0.8081], ["H", "4a", 0.4698, 0.4547, 0.4828], ["O", "4a", 0.0682, 0.4648, 0.2518], ["O", "4a", 0.1707, 0.4518, 0.6604], ["N", "4a", 0.1898, 0.4946, 0.1709], ["N", "4a", 0.3834, 0.1117, 0.3892], ["N", "4a", 0.4285, 0.1678, 0.4184]], "relaxed_in": "r²SCAN+rVV10", "starting_structure": "a measured one from the Crystallography Open Database"}, "ground_state": {"method": "r²SCAN+rVV10", "program": "our DFT code", "energy_above_hull_meV_per_atom": 339, "magnetic_order": "none"}, "notes_on_the_results": {"notes": ["The remaining notes are on the crystal's structure and ground state.", "The crystal's relaxation moved far from the starting structure.", "Its volume ends 9% smaller and its cell's c ends 8% shorter than in the measured structure from which it began. The calculation leaves out thermal and zero-point expansion.", "In our tests on crystals of molecules, so narrow a gap in r²SCAN+rVV10 was typically 25 to 40% narrower than HSE06's, which may itself be too narrow."]}, "run_times": {"this_property": ["Our DFT code, r²SCAN+rVV10 single point with Bader charges (58 atoms, 72 k-points): 70 s on 16 vCPUs (Intel Xeon)."]}}